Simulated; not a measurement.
{"formula": "Ag3CrBr2Cl6", "space_group": "C2/m", "property": "band gap", "method": {"name": "HSE06, without phonons or spin–orbit coupling", "program": "dft", "known_error": "In our tests on 44 magnetic insulators of 3d metals, HSE06 missed the measured gap, mostly an edge of absorption, by 0.7 eV on average, and was usually too wide."}, "notes": ["Whether the gap is direct is judged in the zone of the magnetic cell, which is twice as large as the crystal's primitive cell and folds its bands.", "HSE06 can hold up moments and open a false gap in a compound that is really a metal, as many with one d electron or a mixed valence are.", "The remaining notes are on the crystal's structure and ground state.", "r²SCAN+U can choose the wrong magnetic order, or give one to a crystal that really has none."], "caution": "The crystal's structure or ground state is in some doubt; see the notes after the results.", "values": {"band_gap_eV": 0.49, "gap_type": "indirect", "least_direct_gap_eV": 0.63, "sizes_of_the_largest_moments_within_atomic_spheres_μB": {"Cr": 2.75, "Ag": 0.33, "Br": 0.27, "Cl": 0.1}}, "structure": {"cell": {"a": 13.235, "b": 7.339, "c": 5.892, "beta": 90.58}, "sites": [["Ag", "2a", 0, 0, 0], ["Ag", "4f", 0.25, 0.25, 0.5], ["Cr", "2d", 0, 0.5, 0.5], ["Br", "4i", 0.1767, 0, 0.2226], ["Cl", "4i", 0.3652, 0, 0.7502], ["Cl", "8j", 0.0815, 0.2677, 0.7185]], "relaxed_in": "r²SCAN+U (U = 1 eV on Cr)", "starting_structure": "a calculated one from the Alexandria database"}, "ground_state": {"method": "r²SCAN+U", "program": "dft", "energy_above_hull_meV_per_atom": 47, "band_gap_eV": 0.0, "magnetic_order": "antiferromagnetic"}, "notes_on_the_results": {"notes": ["The remaining notes are on the crystal's structure and ground state.", "The crystal comes out as a metal with its U, which suits insulators: a U favours moments, and an order of charges or orbitals that would open a gap can be missed."]}, "run_times": {"this_property": ["HSE06 single point with band energies, 3 runs (24 atoms, 30 k-points, bands at 7 k-points, spin-polarised): 2.1 to 2.6 min each on 32 vCPUs (Intel Xeon), summing to 6.9 min.", "PBEsol+U single point, 6 runs (24 atoms, 9 k-points, spin-polarised): 33 to 48 s each on 4 vCPUs (Intel Xeon), summing to 3.6 min.", "PBEsol+U search for the lowest filling of the orbitals (24 atoms, 9 k-points, spin-polarised, light settings): 21 s on 4 vCPUs (Intel Xeon).", "Together these used 4.0 vCPU-hours."]}}